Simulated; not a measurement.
{"formula": "Sc4NiRh", "space_group": "C2/c", "property": "optical response and colour of a metal", "method": {"name": "r²SCAN", "program": "dft", "known_error": "In our tests on 21 metals, its reflectance near 633 nm missed the measured one by 4 percentage points in the median, but by 19 to 28 in copper, TiN and AuAl₂, and in an earlier test by 38 in VN."}, "notes": ["The spectrum is that of independent particles, without local fields or spin–orbit coupling. The free electrons' damping isn't calculated, but taken as 0.1 eV. The transitions between bands are smeared by 0.1 eV, and their lifetimes, which would smooth peaks and dips, are left out.", "A reflectance is a flat surface's at normal incidence, and the colour is that of its mirror reflection in daylight. They and ε are means over polarisations. The film is free-standing and has that mean ε, and the sunlight is AM1.5G. The sphere is far smaller than the wavelength, and a value for a range is a mean over photon energy. The dip is the lowest clear local minimum from 390 to 750 nm, and its place is only rough.", "The lowest plasmon is taken as the first energy at which ε₁ rises through zero with an ε₂ under 2, or under 5 if that zero is sharp. The strongest peak of energy loss can lie far higher. Over 8 eV ε₁ often grazes zero, so the plasmon can be many eV wide, and another zero could have counted. Its energy hasn't been tested against measurement."], "values": {"unscreened_plasma_energy_of_free_electrons_eV": 2.22, "least_unscreened_plasma_energy_over_polarisations_eV": 1.58, "polarisation_of_plasmon_and_onset": "in the direction in which the crystal conducts best", "lowest_plasmon_eV": 12.05, "interband_onset_eV": null, "reflectance_percent": {"450 nm": 44, "550 nm": 44, "633 nm": 51, "650 nm": 51}, "permittivity_at_633_nm": {"ε1": -1.2, "ε2": 16}, "dip_in_reflectance": {"wavelength_nm": 510, "reflectance_percent": 44}, "interband_ε2": {"0.5 eV": 82, "0.75 eV": 43, "1 eV": 30, "1.25 eV": 24, "1.5 eV": 20, "2 eV": 15, "3 eV": 14, "5 eV": 6.8}, "plasmonic_quality_−ε1/ε2_at_633_nm": 0.08, "colour_CIELAB": {"L*": 73, "a*": 4, "b*": 2, "C*": 5}, "sunlight_absorbed_by_an_opaque_piece_percent": 45, "daylight_through_a_10_nm_film_percent": 33, "width_of_hyperbolic_range_eV": 0.0, "absorption_of_a_small_sphere_in_water_um2_per_um3": {"400 to 700 nm": 17, "700 to 1350 nm": 6.7}, "mean_interband_ε2_from_800_to_2500_nm": 36}, "structure": {"cell": {"a": 8.235, "b": 12.088, "c": 5.656, "beta": 122.14}, "sites": [["Sc", "8f", 0.1282, 0.1766, 0.0988], ["Sc", "8f", 0.1983, 0.4368, 0.2723], ["Ni", "4e", 0, 1.0008, 0.25], ["Rh", "4e", 0, 0.6418, 0.25]], "relaxed_in": "r²SCAN", "starting_structure": "a calculated one from the Alexandria database"}, "ground_state": {"method": "r²SCAN", "program": "dft", "energy_above_hull_meV_per_atom": 61, "magnetic_order": "none"}, "notes_on_the_results": {"notes": ["The free electrons' plasma energy is 2.22 eV (2.8 nearly perpendicular to the bc plane, 2.1 at 3° from c and 1.6 along b). The plasmon is given for light polarised in the direction in which the crystal conducts best. That polarisation's ε₁ first rises through zero at 1.83 eV, but with an ε₂ of 13 that is too damped to count as a plasmon. The lowest zero that is sharp, or has little loss, is the plasmon at 12.05 eV.", "For light polarised in the direction in which the crystal conducts best, the ε₂ of the transitions between bands is already over 1 at 0.3 eV, the lowest energy that is looked at, so no onset is given. A clear window, in which it stays under 1 just above the plasmon, is looked for only where the plasmon lies under 5 eV.", "At 633 nm, by axis, ε is −2.0 + 17i at 18° from c, −1.9 + 18i along b and 0.22 + 13i at 50° from a. Depending on the polarisation, the reflectance runs from 46 to 54%, a contrast of 8 points.", "The absorption of a small sphere of it in water has no strong, clear peak between 0.5 and 5 eV, but rises to 78 μm² per μm³ by 5 eV. The sphere's plasmon needs ε₁ near −3.5 and a small ε₂.", "From 3.03 eV to 3.61 eV, ε₁ is negative for one polarisation and positive for another, and that is the widest of several such stretches. But to count as hyperbolic it has to be larger in size than ε₂ in both, and no such range is 0.05 eV wide. Within that stretch it comes nearest at 3.35 eV, where ε is −1.8 + 12i at 22° from c and 2.2 + 15i at 54° from a."]}, "run_times": {"this_property": ["r²SCAN single point with independent-particle optics (12 atoms, 288 k-points, 209 bands, k·p interpolation between the k-points): 63 s on 16 vCPUs (AMD EPYC)."]}}